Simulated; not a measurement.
{"formula": "FeCoRhZn", "space_group": "F-43m", "property": "magnetic ground state among collinear orders", "method": {"name": "r²SCAN", "program": "dft", "known_error": "On metals of V to Ni other than oxides and halides in our tests, it told rightly whether a magnet has a net moment or is an antiferromagnet in 82 of 96, made strong magnets' net moments 14% too large on average, and gave moments to 13 of 22 that have no magnetic order. Its competing phases and elements may have used any of our builds. Put on one zero, their energies agreed within 0.13 meV per atom in nine of ten, but about one magnetic run in fifty ended in another state."}, "notes": ["The moments are spins alone, and a site's is that within a sphere whose radius is about 0.4 of its atom's shortest bond.", "Moments that are too large can reverse the polarisation's sign, as they do in iron.", "r²SCAN puts the magnetic metals Cr, Fe and Co too low in energy beside many of their compounds, so one that has been made can seem unstable, most of all where that element is among its competing phases.", "In our tests r²SCAN made most magnetic metals' net moments too large, a few by over half. A weak moment can be several times too large, and even a large one may not be real."], "caution": "Some of these results are doubtful; see the notes after them.", "values": {"magnetic_order": "ferromagnetic", "kind_of_order_is_decided_in_this_method": true, "net_moment_μB_per_formula_unit": 4.83, "magnetisation_T": 1.13, "site_moments_μB": {"Fe": 3.13, "Co": 1.68, "Rh": 0.44, "Zn": -0.06}, "spin_polarisation_at_fermi_level_percent": -62, "list_of_orders": [{"order": "parallel spins", "energy_meV_per_magnetic_atom": 0}, {"order": "spins opposed in 1/4 of the Co–Fe pairs at 2.53 Å, none of the Fe–Fe pairs at 4.13 Å and 5/12 of the Co–Co pairs at 4.13 Å", "energy_meV_per_magnetic_atom": 71}, {"order": "spins opposed in 1/4 of the Co–Fe pairs at 2.53 Å, half of the Fe–Fe pairs at 4.13 Å and half of the Co–Co pairs at 4.13 Å", "energy_meV_per_magnetic_atom": 133}, {"order": "Co opposed to Fe (spins opposed in all of the Co–Fe pairs at 2.53 Å, none of the Fe–Fe pairs at 4.13 Å and none of the Co–Co pairs at 4.13 Å) (1.3 μB on Co)", "energy_meV_per_magnetic_atom": 424}]}, "structure": {"cell": {"a": 5.838}, "sites": [["Fe", "4a", 0, 0, 0], ["Co", "4c", 0.25, 0.25, 0.25], ["Rh", "4d", 0.75, 0.75, 0.75], ["Zn", "4b", 0.5, 0.5, 0.5]], "relaxed_in": "r²SCAN", "starting_structure": "a calculated one from the Open Quantum Materials Database"}, "ground_state": {"method": "r²SCAN", "program": "dft", "energy_above_hull_meV_per_atom": 104}, "notes_on_the_results": {"notes": ["By their coarse meshes of k-points, the list's energies can be several meV off.", "The polarisation is averaged over about 0.1 eV, and is negative since it favours the minority spin.", "No state is clearly lower than this one, of those found from 11 collinear starts. The list's distances and energies, per Fe or Co atom, are from rougher runs with fewer k-points, on the structure relaxed from parallel spins. With the two compared states relaxed and with the full k-points, the best other state of short period (spins opposed in 1/4 of the Co–Fe pairs at 2.53 Å, half of Fe–Fe at 4.13 Å and half of Co–Co at 4.13 Å) lies 130 meV per Fe or Co atom higher. An order that turns over less often, as with two layers up and two down, or unevenly, as with one spin in four, lies closer to parallel spins, at +71 meV per Fe or Co atom in the rougher runs, but isn't counted as the best other state. The list leaves out further states, from +135 up."]}}